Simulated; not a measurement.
{"formula": "Bi2W2O9", "space_group": "Pbcn", "property": "point defect", "of": {"defect": "Bi on W's site"}, "method": {"name": "r²SCAN supercell at one k-point, searched from several starting structures in PBEsol, relaxed in VASP, given its energies by single points in our DFT code, corrected for its size, and set against HSE06's band edges", "program": "VASP 6.6.1 for the supercells' structures, with our DFT code for their energies, our DFT code for the band edges and the permittivity, and pydefect 0.10.1 for the correction", "known_error": "This sort of defect wasn't checked systematically, but donors' levels deeper than 0.1 eV were 0.4 eV from measured ones on average, and anion vacancies' 0.6 eV, and localised holes were up to 0.8 eV too deep; formation energies were 0.5 eV off for Schottky and Frenkel pairs, nearly all in halides, and a like calculation of neutral oxygen vacancies was 0.8 eV off. All those tests but the oxygen vacancies' had VASP's energies for the supercells, and not our DFT code's. The cells weren't relaxed again in our DFT code, which would usually change the energies only slightly. A capture's relaxation and emission peak are more sensitive to that."}, "notes": ["Charges from +3 to −1 were calculated, in a supercell of 208 atoms whose images lie 10.9 Å apart. There, at one mean-value k-point, away from Γ, VASP relaxed 15 defect structures with PBEsol, and then, with r²SCAN, the best at each charge that the defect held. A relaxation stops, often at its first step in the second functional, once it is predicted to gain under 4 meV more in the first or 8 meV in the second, and that gain is counted. One that runs out of steps may have up to 50 meV left. The size correction (after Kumagai and Oba) uses a static permittivity of 31 to 56 by axis.", "O₂ is taken as no richer than at 1000 K and 1 bar, and all else is at 0 K."], "caution": "Some of these results are doubtful; see the notes after them.", "values": {"host_band_gap_eV": 3.57, "stable_charges": null, "transition_levels": [{"charges": "+2/+1", "above_valence_band_eV": null, "below_conduction_band_eV": null}, {"charges": "+1/0", "above_valence_band_eV": null, "below_conduction_band_eV": null}, {"charges": "0/-1", "above_valence_band_eV": 0.71, "below_conduction_band_eV": 2.86, "kind": "hole localised at the defect"}], "formation_energy_with_fermi_level_at_valence_band_top_eV": {"+2": 3.18, "+1": null, "0": 4.22, "-1": 4.93}, "formation_energy_with_fermi_level_in_mid_gap_eV": 3.15, "growth_for_these_energies": {"favours_the_defect": "most", "chemical_potentials_from_elements_at_0_K_eV": {"Bi": -1.99, "W": -6.01}, "in_equilibrium_with": ["O₂ gas at 1000 K and 1 bar", "solid Bi₂WO₆ from the Materials Project"]}, "opposite_growth": {"chemical_potentials_from_elements_at_0_K_eV": {"Bi": 0.0, "W": -1.91}, "in_equilibrium_with": ["elemental Bi", "solid W₉O₂₆ (structure by analogy)"], "adds_to_formation_energy_eV": 2.12}, "unpaired_electrons": {"+2": 1, "+1": 0, "0": 1, "-1": 0}, "capture_of_a_carrier": {"charge_before": 0, "captures": "electron", "zero_phonon_line_eV": 2.86, "relaxation_energy_eV": 1.18, "mean_phonon_energy_meV": 55, "huang_rhys_factor": 21.3, "classical_barrier_to_nonradiative_capture_eV": 0.6, "emission_peak_if_radiative_eV": 1.68, "emission_width_at_300_K_eV": 0.68}}, "structure": {"cell": {"a": 23.837, "b": 5.437, "c": 5.458}, "sites": [["Bi", "8d", 0.1963, 0.2282, 0.134], ["W", "8d", 0.0764, 0.2543, 0.6666], ["O", "4c", 0, 0.6911, 0.25], ["O", "8d", 0.0655, 0.0423, 0.4256], ["O", "8d", 0.0879, 0.4695, 0.9937], ["O", "8d", 0.1514, 0.1809, 0.7269], ["O", "8d", 0.2498, 0.0121, 0.414]], "relaxed_in": "r²SCAN", "starting_structure": "a measured one from the Crystallography Open Database"}, "ground_state": {"method": "r²SCAN", "program": "our DFT code", "energy_above_hull_meV_per_atom": 0, "magnetic_order": "none"}, "notes_on_the_results": {"notes": ["Aligned by the mean electrostatic potential, HSE06's valence-band top lies 0.51 eV below r²SCAN's, and its conduction-band bottom 0.33 eV above r²SCAN's, whose gap is 2.73 eV with the supercell's settings. These values leave out spin–orbit coupling, which narrows the ground state's gap by 0.09 eV. Unless it is said below, a deep level stays put while those edges move, so its depth changes by that edge's shift.", "The formation energies and levels are from single points in our DFT code with r²SCAN, at the same k-point, on the structures that VASP relaxed: the perfect cell's and the defect's at charges of +2, +1, 0 and −1, and also as the trapped hole distorts it. The elements' energies are our DFT code's too, as the chemical potentials are. The structures, the spins, the orbitals that decide which states count and the relaxation that follows a capture are VASP's. So are r²SCAN's own gap and band edges above, and the energy by which the perfect crystal traps a carrier, which therefore compares only roughly with the energies here. Any other structure's energy is VASP's, plus the two codes' difference at the nearest of those charges.", "At the level (0/−1) the hole is localised on a pair of O that were 2.67 Å apart. Its energy is taken from the orbital that it empties, in the distorted cell with that orbital filled, since r²SCAN would spread it out, and moves with the valence-band top from r²SCAN to HSE06.", "At a charge of −1, it has 6 O at 2.04 to 2.21 Å, where W had 6 O at 1.77 to 2.16 Å. At a charge of +2, with one unpaired electron and 90% of the atoms' spin on two O, it has 6 O at 2.00 to 2.39 Å, where W had 6 O at 1.77 to 2.16 Å, and lies 0.7 Å off the site, and one O atom has moved 1.1 Å off its site, and two O have formed a bond of 1.37 Å. At a charge of 0 the defect has the localised hole. It is shared by two O, which close from 2.67 to 2.35 Å and hold 64% and 26% of its orbital.", "At a charge of 0 the defect can capture an electron from the conduction-band bottom, which frees 2.86 eV. The atoms then move, by 4.2 amu^½ Å in mass-weighted distance, and give 1.18 eV to phonons, so the emission peaks at 1.68 eV. Of that relaxation, 0.16 eV is the correction for the cell's size, mostly for the ions' polarisation beyond it. The motion and its forces are only those within the cell. By the forces that set off that motion, the phonons' mean energy is 55 meV, and so the Huang–Rhys factor is 21. That makes the band 0.60 eV wide at half its height in the cold, and 0.68 eV at 300 K. The two states' parabolas cross 0.60 eV up, which is the classical barrier to capture without light. Any error in HSE06's gap passes into these energies. Stiff modes rule the phonons' mean energy, so the Huang–Rhys factor is a lower bound. The electron is taken from its band's edge, though by this method it first traps itself in this crystal, by perhaps 0.20 eV, which would lower the zero-phonon line by as much. In our tests in GaN, this method's emission peaks were 0.15 to 0.9 eV too low.", "The closed shell at a charge of +1 came out unstable beside a stable open one, from whose structure it wasn't started. So a lower form or spin of it may have been missed, and its energy and levels aren't settled. A separate search, for the crystal's doping limits, found this defect lower, with a formation energy at the valence-band top of 7.09 eV at a charge of −2 and 8.98 eV at −3 (for a charged state, that is VASP's energy plus the two codes' difference in this study). So which charges are stable isn't settled, nor is any level or energy that this undercuts. By this method a hole also traps itself in the perfect crystal, by 0.37 eV, so no more than the rest of its depth binds it to the defect.", "These numbers aren't settled, and are only for information. The charges that came out stable are +2, 0 and −1. With the Fermi level at the valence-band top, the formation energy came out at 4.17 eV at a charge of +1. Counted from the valence-band top, the runs put the level (+2/0) at 0.52 eV.", "Its structure at a charge of +1 isn't described here, and may differ by bonds that are broken or made. No charge more negative than −1 was calculated, so any level at which this Bi takes electrons into its own s shell is missing. Only the nearest neighbours are listed, so longer bonds may be left out. In such a compound of Bi and W, HSE06's gap may be too wide as well as too narrow, and the levels' depths err with it. The edges' error also passes into the formation energies of charged states, and of those with a shallow or localised carrier.", "The remaining notes are on the crystal's structure and ground state.", "Without spin–orbit coupling, a wide gap in r²SCAN of an oxide of Bi is typically within about 10% of the measured edge of absorption."]}, "run_times": {"this_property": ["Our DFT code, r²SCAN single point, 5 runs: from 34 s (52 atoms, 18 k-points) to 8.6 min (208 atoms, 1 k-point, charged cell) on 4 vCPUs, summing to 19 min.", "Our DFT code, r²SCAN single point, 2 runs (208 atoms, 1 k-point, spin-polarised): 2.0 min (charged cell) and 10 min on 16 vCPUs (Intel Xeon).", "Our DFT code, HSE06 single point with band energies (52 atoms, 18 k-points, bands at 4 k-points): 5.3 min on 32 vCPUs (AMD EPYC).", "Our DFT code, r²SCAN single point with band energies (52 atoms, 30 k-points, bands at 4 k-points): 18 s on 16 vCPUs (AMD EPYC).", "Our DFT code, r²SCAN single point with band energies (52 atoms, 30 k-points, bands at 14 k-points): 2.1 min on 4 vCPUs (Intel Xeon).", "Our DFT code, r²SCAN DFPT Γ-point phonons, permittivity and Born charges with their ground state (52 atoms, 24 k-points, further k-points of its own for the field's response): 6.8 min on 16 vCPUs (AMD EPYC).", "pydefect, finite-size charge corrections, 28 runs: 2 to 16 s each on 4 vCPUs, summing to 2.4 min.", "Its runs, timed or not, include those on the perfect crystal, and any on an element, but not those behind its hull of competing phases."]}}